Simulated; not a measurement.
{"formula": "DyAsS", "space_group": "Pnma", "property": "orbital make-up of the electronic states", "method": {"name": "r²SCAN, with Löwdin's projections of the states", "program": "our DFT code", "known_error": "In our tests on 61 crystals, our DFT code and VASP agreed within 0.05 eV on a centre and 1 point on a share nine times in ten, but another choice of orbitals often changes a share by 10 to 60% of itself, and typically moves a centre by 0.1 eV, or by 0.3 for an early metal's d and 0.7 for a metal's p."}, "notes": ["Our DFT code projects the states on free atoms' orbitals, made orthogonal by Löwdin's method, and our own script averages over energy, so counts and shares are approximate.", "A shell's centre is the mean energy of the middle 80% of its filled states, over all its element's atoms, and its marks are the means around their 10% and 90% points. Its count includes its share of the bonds, so a formally empty shell has one too.", "Energies are from the Fermi level, and states are counted down to −17 eV. A shell may have gaps between its marks, so its centre is a mean and needn't be a level. Weight in a distant band can pull a mark far out, and the centre too.", "Densities of states are of both spins, and are converged to about 5%, except beside narrow peaks and in dips. Those at the Fermi level are averaged over about 0.1 eV, so beside a steep edge they take in its tail.", "The rest of the states lies in shells that aren't named, such as most elements' outer s, or in no orbital, as between the atoms. Most metals' empty p shells aren't projected on, so their neighbours' counts and shares take in part of that weight.", "The d shell of Dy is wide enough to take in part of the neighbours' states, so its weight in the filled states and at the Fermi level can be too high.", "The remaining notes are on the crystal's structure and ground state.", "Dy is calculated as trivalent, with its 4f electrons held in the core, so their moment and levels are left out. Its PAW file is pslibrary's, regenerated with an added f projector that was set by agreement with VASP."], "caution": "The crystal's structure or ground state is in some doubt; see the notes after the results.", "structure": {"cell": {"a": 16.946, "b": 3.811, "c": 3.84}, "sites": [["Dy", "4c", 0.1456, 0.25, 0.2347], ["As", "4c", 0.0014, 0.25, 0.7165], ["S", "4c", 0.3129, 0.25, 0.2371]], "relaxed_in": "r²SCAN", "starting_structure": "a calculated one from the Open Quantum Materials Database"}, "values": {"filled_shells": {"Dy 5d": {"electrons_per_atom": 2.0, "centre_eV": null, "lower_mark_eV": null, "upper_mark_eV": -1.4}, "As 4s": {"electrons_per_atom": 1.7, "centre_eV": -10.96, "lower_mark_eV": -13.7, "upper_mark_eV": -5.1}, "As 4p": {"electrons_per_atom": 3.4, "centre_eV": null, "lower_mark_eV": null, "upper_mark_eV": -1.2}, "S 3p": {"electrons_per_atom": 4.7, "centre_eV": -3.34, "lower_mark_eV": -5.0, "upper_mark_eV": -1.8}}, "states_at_the_fermi_level_per_eV_per_atom": 0.006, "mean_states_per_eV_per_atom_in_ranges_from_the_fermi_level": {"−1.5 to 0 eV": 0.25, "−0.3 to 0 eV": 0.003, "0 to 0.3 eV": 0.026, "0 to 1.5 eV": 0.13}, "shares_at_the_fermi_level_percent": {"As 4p": 69, "Dy 5d": 12, "As 4s": 11, "S 3p": 4, "the rest": 4}, "states_at_the_fermi_level_per_eV_per_atom_of_its_element": {"Dy 5d": 0.002, "As 4s": 0.002, "As 4p": 0.012, "S 3p": 0.001}}, "ground_state": {"method": "r²SCAN", "program": "our DFT code", "energy_above_hull_meV_per_atom": 0, "magnetic_order_without_4f_moments": "none"}, "notes_on_the_results": {"notes": ["Part of Dy 5d lies far down, among the s bands, which pull its lower mark down to −12.3 eV, and can pull its centre too, which comes out at −4.21 eV, so neither is given as a value.", "Part of As 4p lies far down, among the s bands, which pull its lower mark down to −8.2 eV, and can pull its centre too, which comes out at −3.41 eV, so neither is given as a value.", "Within 1.5 eV of the Fermi level the density of states, per eV and atom and averaged over about 0.1 eV, is highest (0.54) at the lower end of that range. Within 1.5 eV of the Fermi level it is lowest (0.001) at −0.05 eV.", "The remaining notes are on the crystal's structure and ground state.", "Only estimates put some other structures of this formula higher, so one may still be lower. They rest on stored DFT results in VASP's r²SCAN, shifted by a fit to the scale of our DFT code's r²SCAN. Only the shift depends on structures that a learned potential relaxed.", "The ground state's bands, in r²SCAN, touch or overlap only slightly, and that functional can close a real gap."]}, "run_times": {"this_property": ["Our DFT code, r²SCAN single point with density of states (12 atoms, 192 k-points, 1,156-point k-mesh for the density of states): 29 s on 16 vCPUs (AMD EPYC)."]}}